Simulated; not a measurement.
{"defect": "a vacancy of Si", "place": "6.4 Å into the 4H-SiC from interface 2, the C face, (000-1), of 4H-SiC under SiO₂", "stack": "SiO₂ on the polar faces of 4H-SiC (model 4)", "series": ["the Si vacancy in a stack of SiO₂ on the polar faces of 4H-SiC (model 4), by its depth at interface 2, the C face, (000-1), of 4H-SiC under SiO₂"], "model": "The clean cell has 280 atoms and is 11.1 × 11.1 Å in the plane. It repeats 15 Å of 4H-SiC and 11 Å of amorphous SiO₂, with no vacuum. In the plane the 4H-SiC has r²SCAN's lattice constant (a = 3.078 Å). The film is one small, fully bonded network of about 2.3 g/cm³, which stands in for the glass. Interface 1 has 11 Si–O bonds to the film, with one C adatom on a hollow between three Si (the H3 site) and one C atom on a Si site of the top plane. Interface 2 has six C–Si and three C–O bonds to the film. The cell is one of 48 networks that were annealed by switching bonds under a model of springs, with eight H atoms on chosen sorts of site. The learned potential PET-MAD relaxed the lowest, and r²SCAN chose among eight for a low energy, a clean gap, a small field in the channel and a usual density. The cell was aged until 47 anneals and pushes with PET-MAD proposed nothing that r²SCAN put 0.01 eV lower. r²SCAN then relaxed its atoms and its period. A real interface has many local structures, and this is only one.", "method": "Plane-wave PAW DFT in our DFT code, with waves that fade out about a cutoff of 510 eV and end at 561, the one k-point (¼, ¼, ¼) and 0.01 eV of Gaussian smearing. The meta-GGA r²SCAN and the screened hybrid HSE06 each relaxed all the atoms, at a fixed lattice. The learned potential PET-MAD, which knows no charge, relaxed 78 starts near this site and proposed 18 forms. Rough neutral single points, and then the relaxed states' orbitals, suggested which charges could be stable with the Fermi level between about -0.2 and 3.4 eV on HSE06's scale below. No charge past ±4 was tried, nor past ±2 in a cell that differs from the clean one only by an O atom or an added H. r²SCAN relaxed the likeliest forms, and some that were built by rule, with the charge +4, +2, +1, 0, −1, −2, −3 or −4. In each charge that it held, it also relaxed any new form among the lowest two that another learned potential found from those forms and 32 or more distortions. That search had two rounds, whose starts and forms are counted together, repeats included. The second had more and other distortions, and handed up to twice as many forms to r²SCAN. HSE06 relaxed the lowest of them and further starts, with the charge +2, +1, 0, −1, −2, −3 or −4. Each charge's lowest state was then solved again, in every functional, with a free spin and a search for lower electronic states. A charge counts only if it stays at the defect. Its periodic images are removed by this study's own solution of Komsa and Pasquarello's model, with a Gaussian charge and a fitted dipole between layers of calculated permittivity, lined up at the far atoms. As a check, HSE06 relaxed each state again in a cell of twice the area, without that search. A layer's band edges are calculated apart, in the same functional on a k-mesh, and lined up by the potential at its inner atoms. They are the bulk material's, and lack a thin layer's confinement, though a monolayer's are those of the lone sheet. A crystal's have r²SCAN's shift from spin–orbit coupling, which nothing else has, and a glass's lie in the tails of its bands. No energy has vibrations or temperature.", "known_errors": "Against 10 measured levels of dangling bonds at Si and SiC under SiO₂, HSE06 was 0.58 eV off on average (28% of the gap). That failed our check, as it did no better between like cases than predicting no change. On Si its +1/0 levels were on average 0.31 eV too low (28%), and its 0/−1 levels 0.13 eV too high (12%). On SiC those of a C adatom over a second-layer C, which may not be the measured centre, were 2.01 eV too high (62%). On the hollow site, which was tried afterwards, its +1/0 level was 0.43 eV too low (13%), and its 0/−1 level 0.92 eV too high (28%). Against 46 measured levels of main-group defects in bulk crystals, placed in the middle of such stacks' channels, HSE06 gave a value for 43, and was 0.13 eV off on average (7% of the gap). That missed our marks, but beat predicting no change between like cases. Against 24 measured levels of transition metals placed likewise, HSE06 was 0.18 eV off on average (13% of the gap). That passed our check. Against 9 measured levels in insulators, which are less surely assigned, HSE06 gave a value for 7, and was 0.54 eV off on average (8% of the insulator's calculated gap), mostly too low. That missed our marks, but beat predicting no change between like cases. Against 36 measured valence offsets at insulators, HSE06 was 0.73 eV off on average (36% of their size), mostly too low. That missed our marks, but beat predicting no change between like cases. HSE06's isotropic hyperfine couplings were a median of 22% from 9 measured ones. That missed our marks, but beat predicting no change between like cases. This stack's HSE06 barrier for holes from 4H-SiC into amorphous SiO₂, at its (0001) face, is 0.30 eV (11%) under the median of 4 laboratories' measurements, which span 1.1 eV. This stack's HSE06 barrier for electrons from the valence edge of 4H-SiC into amorphous SiO₂, at its (0001) face, is 1.05 eV (18%) under one laboratory's measurement. A 4×4 k-mesh moved r²SCAN's formation energies of seven defects by up to 0.03 eV (about 1%) in a stack on Si that is 12 Å wide, and a Si vacancy's by 0.18 eV (about 5%) in one of 11 Å. The search for forms had one round unless the method says two, and it can miss a lower one, above all in a glass. After one round, a harder search put some charge over 0.1 eV lower in r²SCAN in 18 of 70 random defects, by 0.55 eV on average (19% of those formation energies) and up to 1.3. After two, a third round did so in 8 of 50 others, by 0.47 eV on average (23% of those formation energies) and up to 1.0. A state with fewer than two unpaired electrons had our DFT code's light search for lower electronic states, and its standard one lowered none of 180 such states. In 139 defects, VASP's r²SCAN levels on the same structures differed by 0.02 eV on average (0.8% of the first layer's HSE06 gap).", "notes": ["In HSE06's charge +2, +1 and 0 a neighbouring C has moved into the vacant site and left its own, which makes another defect. So a level between such a charge and another joins two different defects.", "HSE06's charge 0 has opposed spins, and is a broken-symmetry state.", "At a level outside the gap of 4H-SiC, one of the two charges would in time give its carrier to those bands. It stays at the defect here, since this thin cell's gap is wider or its own atoms hold it."], "conventions": "Edges, levels and orbitals count from each functional's own valence edge of 4H-SiC, where that layer comes nearest to the defect. A formation energy has the Fermi level there, and exchanges atoms with Si. A solid element has its r²SCAN structure, a dense k-mesh, and no spin unless it's Cr, Mn, Fe, Co or Ni. Atoms keep their numbers in the clean stack. The near atoms' places count from the defect's centre, with z across the layers. Each is at its periodic image nearest that, so a bond may cross the cell's edge. An IAO charge is an atom's charge in our DFT code's intrinsic atomic orbitals. A distortion includes any shift of whole layers against each other, which so small a cell can exaggerate.", "the_site_in_the_clean_stack_in_HSE06": {"atoms": [{"atom": "Si86", "bonds_angstrom": ["C 1.887", "C 1.888", "C 1.888", "C 1.889"], "bond_angles_degrees": [108.9, 108.9, 109.3, 109.6, 110.0, 110.1], "iao_charge": 1.05}], "distances_between_its_neighbours_angstrom": [3.07, 3.07, 3.08, 3.09, 3.09, 3.09]}, "band_edges_eV": {"HSE06": {"4H-SiC": {"valence": 0.0, "conduction": 3.13}, "amorphous SiO₂": {"valence": -2.54, "conduction": 4.93}}, "HISS": {"4H-SiC": {"valence": 0.0, "conduction": 3.67}, "amorphous SiO₂": {"valence": -2.91, "conduction": 5.63}}, "TASK": {"4H-SiC": {"valence": 0.0, "conduction": 2.96}, "amorphous SiO₂": {"valence": -2.36, "conduction": 6.14}}, "r²SCAN": {"4H-SiC": {"valence": 0.0, "conduction": 2.6}, "amorphous SiO₂": {"valence": -2.09, "conduction": 4.28}}, "G₀W₀ from HSE06, in the bulk crystal, on HSE06's scale, with no like correction to the defect's levels": {"known_error": "G₀W₀'s edges aren't shown to be better than the hybrids'. It has no vertex terms or vibrations, its gap of Si is 1.41 eV, or 26% over the 1.12 measured at room temperature, and a start from r²SCAN made seven crystals' gaps 6 to 15% narrower.", "4H-SiC": {"valence": -0.68, "conduction": 3.01}}}, "lowest held charges as the Fermi level rises through the gap of 4H-SiC": {"HSE06": ["+2", "+1", "0", "−1", "−2", "−3"], "HISS": ["+2", "+1", "−1", "−2", "−3"], "TASK": ["+2", "+1", "−1", "−2", "−3", "−4"], "r²SCAN": ["+2", "+1", "−1", "−2", "−3"]}, "charge_transition_levels": [{"charges": "+2/+1", "eV": {"HSE06": 1.24, "HISS": 1.4, "TASK": 0.99, "r²SCAN": 0.86}, "against 4H-SiC": {"in the gap": ["HSE06", "HISS", "TASK", "r²SCAN"]}, "in_HSE06": {"both_charges_can_be_the_lowest": true, "mass_weighted_distortion_angstrom_root_u": 0.8, "from the edges of 4H-SiC, eV": {"over_valence": 1.24, "under_conduction": 1.89}, "from the edges of amorphous SiO₂, eV": {"over_valence": 3.78, "under_conduction": 3.69}, "at the fixed atoms of charge +2": {"vertical_level_eV": 1.6, "relaxation_energy_eV": 0.36}, "at the fixed atoms of charge +1": {"vertical_level_eV": 0.86, "relaxation_energy_eV": 0.38}, "eV in a cell of twice the area": 1.26}}, {"charges": "+1/0", "eV": {"HSE06": 1.98, "HISS": 2.3, "TASK": 1.78, "r²SCAN": 1.6}, "against 4H-SiC": {"in the gap": ["HSE06", "HISS", "TASK", "r²SCAN"]}, "in_HSE06": {"both_charges_can_be_the_lowest": true, "mass_weighted_distortion_angstrom_root_u": 2.1, "from the edges of 4H-SiC, eV": {"over_valence": 1.98, "under_conduction": 1.15}, "from the edges of amorphous SiO₂, eV": {"over_valence": 4.52, "under_conduction": 2.95}, "at the fixed atoms of charge +1": {"vertical_level_eV": 2.55, "relaxation_energy_eV": 0.56}, "at the fixed atoms of charge 0": {"vertical_level_eV": 1.46, "relaxation_energy_eV": 0.53}, "eV in a cell of twice the area": 2.0}}, {"charges": "+1/−1", "eV": {"HSE06": 2.07, "HISS": 2.2, "TASK": 1.37, "r²SCAN": 1.42}, "against 4H-SiC": {"in the gap": ["HSE06", "HISS", "TASK", "r²SCAN"]}}, {"charges": "0/−1", "eV": {"HSE06": 2.15, "HISS": 2.1, "TASK": 0.96, "r²SCAN": 1.24}, "against 4H-SiC": {"in the gap": ["HSE06", "HISS", "TASK", "r²SCAN"]}, "in_HSE06": {"both_charges_can_be_the_lowest": true, "mass_weighted_distortion_angstrom_root_u": 9.7, "note": "The two charges differ in their bonds, so the distortion and any relaxation energy include that rebonding, which may have a barrier.", "from the edges of 4H-SiC, eV": {"over_valence": 2.15, "under_conduction": 0.99}, "from the edges of amorphous SiO₂, eV": {"over_valence": 4.69, "under_conduction": 2.79}, "at the fixed atoms of charge 0": {"vertical_level_eV": 3.01, "relaxation_energy_eV": 0.86}, "at the fixed atoms of charge −1": {"vertical_level_eV": 1.08, "relaxation_energy_eV": 1.07}, "eV in a cell of twice the area": 2.13}}, {"charges": "−1/−2", "eV": {"HSE06": 2.45, "HISS": 2.87, "TASK": 2.03, "r²SCAN": 2.06}, "against 4H-SiC": {"in the gap": ["HSE06", "HISS", "TASK", "r²SCAN"]}, "in_HSE06": {"both_charges_can_be_the_lowest": true, "mass_weighted_distortion_angstrom_root_u": 1.0, "from the edges of 4H-SiC, eV": {"over_valence": 2.45, "under_conduction": 0.68}, "from the edges of amorphous SiO₂, eV": {"over_valence": 4.99, "under_conduction": 2.48}, "at the fixed atoms of charge −1": {"vertical_level_eV": 2.83, "relaxation_energy_eV": 0.38}, "at the fixed atoms of charge −2": {"vertical_level_eV": 2.08, "relaxation_energy_eV": 0.37}, "eV in a cell of twice the area": 2.51}}, {"charges": "−2/−3", "eV": {"HSE06": 2.81, "HISS": 3.25, "TASK": 2.43, "r²SCAN": 2.43}, "against 4H-SiC": {"in the gap": ["HSE06", "HISS", "TASK", "r²SCAN"]}, "in_HSE06": {"both_charges_can_be_the_lowest": true, "mass_weighted_distortion_angstrom_root_u": 0.9, "from the edges of 4H-SiC, eV": {"over_valence": 2.81, "under_conduction": 0.32}, "from the edges of amorphous SiO₂, eV": {"over_valence": 5.35, "under_conduction": 2.12}, "at the fixed atoms of charge −2": {"vertical_level_eV": 3.17, "relaxation_energy_eV": 0.36}, "at the fixed atoms of charge −3": {"vertical_level_eV": 2.48, "relaxation_energy_eV": 0.33}, "eV in a cell of twice the area": 2.89}}, {"charges": "−3/−4", "eV": {"HSE06": 3.27, "HISS": 3.75, "TASK": 2.94, "r²SCAN": 2.9}, "against 4H-SiC": {"over the conduction edge": ["HSE06", "HISS", "r²SCAN"], "in the gap": ["TASK"]}, "in_HSE06": {"both_charges_can_be_the_lowest": true, "mass_weighted_distortion_angstrom_root_u": 1.0, "from the edges of 4H-SiC, eV": {"over_valence": 3.27, "under_conduction": -0.14}, "from the edges of amorphous SiO₂, eV": {"over_valence": 5.81, "under_conduction": 1.66}, "at the fixed atoms of charge −3": {"vertical_level_eV": 3.71, "relaxation_energy_eV": 0.43}, "at the fixed atoms of charge −4": {"vertical_level_eV": 2.89, "relaxation_energy_eV": 0.39}, "eV in a cell of twice the area": 3.29}}], "U = E(q+1) + E(q−1) − 2E(q), in eV, by q": {"+1": {"HSE06": 0.74, "HISS": 0.89, "TASK": 0.79, "r²SCAN": 0.73}, "0": {"HSE06": 0.17, "HISS": -0.2, "TASK": -0.82, "r²SCAN": -0.36}, "−1": {"HSE06": 0.3, "HISS": 0.77, "TASK": 1.07, "r²SCAN": 0.83}, "−2": {"HSE06": 0.36, "HISS": 0.38, "TASK": 0.4, "r²SCAN": 0.37}, "−3": {"HSE06": 0.46, "HISS": 0.49, "TASK": 0.5, "r²SCAN": 0.47}}, "charge_states": [{"charge": "+2", "formation_energy_eV": {"HSE06": 4.11, "HISS": 4.18, "r²SCAN": 4.85}, "in_HSE06": {"net_spin_moment_mu_B": 0, "atoms": [{"atom": "C66", "bonds_angstrom": {"C72": 1.518, "Si51": 1.945, "Si79": 1.97, "Si83": 1.979}, "bond_angles_degrees": [101.7, 102.5, 103.7, 104.3, 121.0, 121.1], "iao_charge": -0.72, "iao_charge_in_the_clean_stack": -1.06}, {"atom": "C72", "bonds_angstrom": {"C101": 1.517, "C66": 1.518, "C61": 1.52}, "bond_angles_degrees": [119.0, 119.3, 119.4], "iao_charge": 0.17, "iao_charge_in_the_clean_stack": -1.06}, {"atom": "C61", "bonds_angstrom": {"C72": 1.52, "Si46": 1.959, "Si76": 1.974, "Si77": 1.977}, "bond_angles_degrees": [101.0, 102.9, 103.4, 103.9, 121.1, 121.7], "iao_charge": -0.72, "iao_charge_in_the_clean_stack": -1.05}, {"atom": "C101", "bonds_angstrom": {"C72": 1.517, "Si111": 1.945, "Si106": 1.946, "Si117": 2.023}, "bond_angles_degrees": [101.4, 101.5, 107.1, 109.1, 109.2, 127.0], "iao_charge": -0.73, "iao_charge_in_the_clean_stack": -1.06}, {"atom": "Si57", "bonds_angstrom": {"C39": 1.853, "C34": 1.857, "C32": 1.862}, "bond_angles_degrees": [109.5, 112.6, 112.8], "iao_charge": 0.88, "iao_charge_in_the_clean_stack": 1.07}, {"atom": "Si80", "bonds_angstrom": {"C67": 1.859, "C95": 1.872, "C64": 1.873}, "bond_angles_degrees": [108.0, 112.4, 113.3], "iao_charge": 0.85, "iao_charge_in_the_clean_stack": 1.05}, {"atom": "Si87", "bonds_angstrom": {"C74": 1.851, "C71": 1.861, "C102": 1.868}, "bond_angles_degrees": [108.4, 112.7, 113.8], "iao_charge": 0.88, "iao_charge_in_the_clean_stack": 1.05}], "distances_across_the_defect_angstrom": {"C72–C101": 1.52, "C66–C72": 1.52, "C72–C61": 1.52, "C66–C101": 2.61, "C61–C101": 2.62, "C66–C61": 2.62}, "new_bonds_angstrom": {"C61–C72": 1.52, "C66–C72": 1.52, "C72–C101": 1.52}, "broken_bonds_angstrom": {"Si57–C72": 3.56, "C72–Si80": 3.57, "C72–Si87": 3.57}, "largest_move_of_a_host_atom_angstrom": {"within 5 Å": 2.39, "beyond": 0.08}, "localised_orbitals": [{"eV": 1.53, "spin": "both", "filling": 0.0, "share_on_the_near_atoms": 0.78, "largest_shares": {"C72": 0.34, "C61": 0.06, "C66": 0.06, "C101": 0.05}}, {"eV": 2.07, "spin": "both", "filling": 0.0, "share_on_the_near_atoms": 0.53, "largest_shares": {"Si87": 0.24, "Si80": 0.14, "Si57": 0.07, "C71": 0.04}}, {"eV": 2.37, "spin": "both", "filling": 0.0, "share_on_the_near_atoms": 0.56, "largest_shares": {"Si57": 0.23, "Si80": 0.17, "Si87": 0.07, "C95": 0.05}}], "included_correction_for_periodic_images_eV": 0.34, "near_atoms_angstrom": {"C72": [-0.45, -0.13, 0.16], "C61": [-1.16, 1.03, -0.52], "C66": [-0.45, -1.49, -0.51], "C101": [-0.13, -0.04, 1.64], "Si51": [-0.44, -1.66, -2.45], "Si117": [1.65, 0.47, 2.46], "Si46": [-1.26, 1.17, -2.47], "Si77": [-0.84, 2.89, 0.05], "Si83": [0.84, -2.9, 0.05], "Si106": [-1.32, 1.25, 2.48], "Si111": [-0.46, -1.76, 2.48], "Si76": [-3.03, 0.7, 0.03], "Si79": [-2.2, -2.22, 0.03], "Si57": [1.8, 0.54, -2.52], "Si80": [2.19, 2.25, -0.01], "Si87": [3.06, -0.75, 0.0], "C39": [1.32, -1.2, -2.95], "C32": [0.45, 1.71, -3.05], "C95": [2.11, 2.18, 1.86], "C64": [0.85, 3.41, -0.61], "C102": [2.95, -0.73, 1.87], "C71": [2.55, -2.43, -0.6], "C74": [4.71, -0.22, -0.66], "C67": [3.88, 2.71, -0.63], "C34": [3.46, 1.01, -3.19]}}, "change of HSE06's formation energy in a cell of twice the area, eV": -0.05, "higher_forms_without_the_electronic_search": {"r²SCAN": [{"eV_higher": 0.06, "net_spin_moment_mu_B": 0, "new_bonds_angstrom": {"C61–C66": 1.53, "C66–C72": 1.53, "C66–C101": 1.52}, "broken_bonds_angstrom": {"Si51–C66": 3.56, "C66–Si79": 3.57, "C66–Si83": 3.57}}]}}, {"charge": "+1", "formation_energy_eV": {"HSE06": 5.35, "HISS": 5.59, "r²SCAN": 5.72}, "in_HSE06": {"net_spin_moment_mu_B": 1, "atoms": [{"atom": "C66", "bonds_angstrom": {"C72": 1.568, "Si79": 1.908, "Si51": 1.913, "Si83": 1.942}, "bond_angles_degrees": [102.8, 103.2, 105.7, 106.0, 118.7, 119.1], "iao_charge": -0.75, "iao_charge_in_the_clean_stack": -1.06}, {"atom": "C72", "bonds_angstrom": {"C101": 1.564, "C66": 1.568, "C61": 1.574}, "bond_angles_degrees": [118.4, 118.5, 118.6], "iao_charge": -0.05, "iao_charge_in_the_clean_stack": -1.06}, {"atom": "C61", "bonds_angstrom": {"C72": 1.574, "Si76": 1.912, "Si46": 1.925, "Si77": 1.941}, "bond_angles_degrees": [102.4, 103.1, 105.2, 105.6, 119.3, 119.6], "iao_charge": -0.75, "iao_charge_in_the_clean_stack": -1.05}, {"atom": "C101", "bonds_angstrom": {"C72": 1.564, "Si111": 1.914, "Si106": 1.916, "Si117": 1.964}, "bond_angles_degrees": [103.4, 103.5, 107.2, 108.4, 108.5, 124.7], "iao_charge": -0.75, "iao_charge_in_the_clean_stack": -1.06}, {"atom": "Si57", "bonds_angstrom": {"C39": 1.862, "C34": 1.867, "C32": 1.87}, "bond_angles_degrees": [108.4, 111.4, 111.8], "iao_charge": 0.86, "iao_charge_in_the_clean_stack": 1.07}, {"atom": "Si80", "bonds_angstrom": {"C67": 1.859, "C64": 1.875, "C95": 1.878}, "bond_angles_degrees": [107.7, 111.6, 113.0], "iao_charge": 0.85, "iao_charge_in_the_clean_stack": 1.05}, {"atom": "Si87", "bonds_angstrom": {"C74": 1.851, "C71": 1.86, "C102": 1.867}, "bond_angles_degrees": [108.5, 112.8, 113.6], "iao_charge": 0.9, "iao_charge_in_the_clean_stack": 1.05}], "distances_across_the_defect_angstrom": {"C72–C101": 1.56, "C66–C72": 1.57, "C72–C61": 1.57, "C66–C101": 2.69, "C61–C101": 2.7, "C66–C61": 2.7}, "new_bonds_angstrom": {"C61–C72": 1.57, "C66–C72": 1.57, "C72–C101": 1.56}, "broken_bonds_angstrom": {"Si57–C72": 3.51, "C72–Si80": 3.52, "C72–Si87": 3.54}, "largest_move_of_a_host_atom_angstrom": {"within 5 Å": 2.35, "beyond": 0.08}, "hirshfeld_spins": {"C72": 0.48}, "hyperfine_couplings_MHz": [{"atom": "C72", "isotope": "C-13", "isotropic": 125.7, "principal_values": [62.1, 62.2, 252.9]}, {"atom": "Si79", "isotope": "Si-29", "isotropic": -75.5, "principal_values": [-85.8, -70.9, -69.7]}, {"atom": "Si76", "isotope": "Si-29", "isotropic": -70.5, "principal_values": [-80.5, -66.2, -65.0]}, {"atom": "C101", "isotope": "C-13", "isotropic": -22.9, "principal_values": [-25.6, -23.4, -19.6]}], "localised_orbitals": [{"eV": 0.95, "spin": "up", "filling": 1.0, "share_on_the_near_atoms": 0.78, "largest_shares": {"C72": 0.36, "C61": 0.06, "C66": 0.06, "C101": 0.06}}, {"eV": 2.4, "spin": "up", "filling": 0.0, "share_on_the_near_atoms": 0.53, "largest_shares": {"Si87": 0.25, "Si80": 0.13, "Si57": 0.08, "C71": 0.04}}, {"eV": 2.41, "spin": "down", "filling": 0.0, "share_on_the_near_atoms": 0.53, "largest_shares": {"Si87": 0.24, "Si80": 0.14, "Si57": 0.08, "C71": 0.04}}, {"eV": 2.73, "spin": "down", "filling": 0.0, "share_on_the_near_atoms": 0.56, "largest_shares": {"Si57": 0.18, "Si80": 0.15, "Si87": 0.06, "C72": 0.05}}], "included_correction_for_periodic_images_eV": 0.08, "near_atoms_angstrom": {"C72": [-0.42, -0.13, 0.16], "C61": [-1.2, 1.05, -0.52], "C101": [-0.11, -0.03, 1.69], "C66": [-0.47, -1.54, -0.51], "Si51": [-0.43, -1.66, -2.42], "Si117": [1.63, 0.46, 2.45], "Si46": [-1.25, 1.18, -2.44], "Si77": [-0.85, 2.88, 0.03], "Si83": [0.82, -2.89, 0.03], "Si106": [-1.32, 1.22, 2.47], "Si111": [-0.47, -1.74, 2.48], "Si76": [-3.01, 0.71, 0.02], "Si79": [-2.17, -2.22, 0.02], "Si57": [1.8, 0.55, -2.47], "Si80": [2.19, 2.24, -0.03], "Si87": [3.06, -0.75, 0.0], "C39": [1.33, -1.19, -2.95], "C32": [0.45, 1.71, -3.05], "C95": [2.12, 2.18, 1.85], "C64": [0.85, 3.42, -0.61], "C102": [2.96, -0.73, 1.87], "C71": [2.55, -2.43, -0.6], "C74": [4.71, -0.22, -0.66], "C67": [3.88, 2.71, -0.63], "C34": [3.47, 1.01, -3.18]}}, "change of HSE06's formation energy in a cell of twice the area, eV": -0.03, "higher_forms_without_the_electronic_search": {"r²SCAN": [{"eV_higher": 0.04, "net_spin_moment_mu_B": 1, "new_bonds_angstrom": {"C61–C66": 1.59, "C66–C72": 1.58, "C66–C101": 1.57}, "broken_bonds_angstrom": {"Si51–C66": 3.51, "C66–Si79": 3.53, "C66–Si83": 3.53}}]}}, {"charge": "0", "formation_energy_eV": {"HSE06": 7.33, "HISS": 7.88, "r²SCAN": 7.31}, "in_HSE06": {"net_spin_moment_mu_B": 0, "atoms": [{"atom": "C66", "bonds_angstrom": {"C72": 1.56, "Si79": 1.906, "Si51": 1.908, "Si83": 1.947}, "bond_angles_degrees": [103.1, 103.6, 105.9, 106.2, 117.6, 119.4], "iao_charge": -0.75, "iao_charge_in_the_clean_stack": -1.06}, {"atom": "C72", "bonds_angstrom": {"C66": 1.56, "C101": 1.562, "C61": 1.581}, "bond_angles_degrees": [117.8, 118.8, 118.8], "iao_charge": -0.04, "iao_charge_in_the_clean_stack": -1.06}, {"atom": "C61", "bonds_angstrom": {"C72": 1.581, "Si76": 1.916, "Si46": 1.933, "Si77": 1.942}, "bond_angles_degrees": [102.1, 102.3, 105.3, 105.4, 119.7, 120.4], "iao_charge": -0.75, "iao_charge_in_the_clean_stack": -1.05}, {"atom": "C101", "bonds_angstrom": {"C72": 1.562, "Si111": 1.911, "Si106": 1.912, "Si117": 1.965}, "bond_angles_degrees": [103.6, 104.3, 107.6, 108.1, 108.7, 123.7], "iao_charge": -0.75, "iao_charge_in_the_clean_stack": -1.06}, {"atom": "Si87", "bonds_angstrom": {"C71": 1.87, "C102": 1.879, "C74": 1.884}, "bond_angles_degrees": [108.6, 111.6, 112.9], "iao_charge": 0.71, "iao_charge_in_the_clean_stack": 1.05}, {"atom": "Si57", "bonds_angstrom": {"C32": 1.889, "C34": 1.901, "C39": 1.931}, "bond_angles_degrees": [104.3, 104.9, 111.1], "iao_charge": 0.78, "iao_charge_in_the_clean_stack": 1.07}, {"atom": "Si80", "bonds_angstrom": {"C67": 1.886, "C64": 1.898, "C95": 1.962}, "bond_angles_degrees": [103.0, 105.2, 112.7], "iao_charge": 0.76, "iao_charge_in_the_clean_stack": 1.05}], "distances_across_the_defect_angstrom": {"C66–C72": 1.56, "C72–C101": 1.56, "C72–C61": 1.58, "C66–C101": 2.67, "C66–C61": 2.7, "C61–C101": 2.71}, "new_bonds_angstrom": {"C61–C72": 1.58, "C66–C72": 1.56, "C72–C101": 1.56}, "broken_bonds_angstrom": {"Si57–C72": 3.43, "C72–Si80": 3.44, "C72–Si87": 3.52}, "largest_move_of_a_host_atom_angstrom": {"within 5 Å": 2.34, "beyond": 0.15}, "hirshfeld_spins": {"C72": -0.47, "Si87": 0.33, "Si57": 0.08, "Si80": 0.08}, "localised_orbitals": [{"eV": 1.29, "spin": "down", "filling": 1.0, "share_on_the_near_atoms": 0.78, "largest_shares": {"C72": 0.35, "C66": 0.06, "C61": 0.06, "C101": 0.06}}, {"eV": 1.59, "spin": "up", "filling": 1.0, "share_on_the_near_atoms": 0.55, "largest_shares": {"Si87": 0.28, "Si57": 0.1, "Si80": 0.1, "C102": 0.05}}, {"eV": 2.96, "spin": "down", "filling": 0.0, "share_on_the_near_atoms": 0.51, "largest_shares": {"Si87": 0.26, "Si80": 0.09, "Si57": 0.09, "C74": 0.04}}, {"eV": 3.18, "spin": "up", "filling": 0.0, "share_on_the_near_atoms": 0.69, "largest_shares": {"C72": 0.29}}], "included_correction_for_periodic_images_eV": 0.0, "near_atoms_angstrom": {"C72": [-0.41, -0.13, 0.16], "C61": [-1.19, 1.06, -0.53], "C66": [-0.46, -1.54, -0.5], "C101": [-0.11, -0.05, 1.69], "Si51": [-0.41, -1.63, -2.41], "Si117": [1.65, 0.44, 2.43], "Si46": [-1.25, 1.21, -2.45], "Si77": [-0.84, 2.89, 0.02], "Si83": [0.84, -2.89, 0.04], "Si57": [1.79, 0.68, -2.35], "Si80": [2.14, 2.16, -0.18], "Si106": [-1.31, 1.21, 2.47], "Si111": [-0.46, -1.75, 2.48], "Si76": [-3.0, 0.71, 0.01], "Si79": [-2.16, -2.22, 0.02], "Si87": [3.05, -0.78, 0.03], "C39": [1.34, -1.11, -2.89], "C95": [2.11, 2.14, 1.78], "C32": [0.42, 1.75, -3.09], "C64": [0.83, 3.46, -0.62], "C71": [2.57, -2.48, -0.58], "C102": [2.98, -0.77, 1.91], "C74": [4.72, -0.24, -0.64], "C67": [3.89, 2.7, -0.64], "C34": [3.46, 1.03, -3.18]}}, "change of HSE06's formation energy in a cell of twice the area, eV": -0.02, "higher_forms_without_the_electronic_search": {"HSE06": [{"eV_higher": 0.03, "net_spin_moment_mu_B": 2, "new_bonds_angstrom": {"C61–C66": 1.58, "C66–C72": 1.56, "C66–C101": 1.56}, "broken_bonds_angstrom": {"Si51–C66": 3.41, "C66–Si79": 3.46, "C66–Si83": 3.54}}], "r²SCAN": [{"eV_higher": 0.03, "net_spin_moment_mu_B": 2, "new_bonds_angstrom": {"C61–C66": 1.59, "C66–C72": 1.57, "C66–C101": 1.57}, "broken_bonds_angstrom": {"Si51–C66": 3.42, "C66–Si79": 3.45, "C66–Si83": 3.53}}, {"eV_higher": 0.33, "net_spin_moment_mu_B": 0, "new_bonds_angstrom": {"Si57–Si80": 2.61, "C61–C72": 1.62, "C66–C72": 1.56, "C72–C101": 1.56}, "broken_bonds_angstrom": {"Si57–C72": 3.43, "C72–Si80": 3.4, "C72–Si87": 3.39}}, {"eV_higher": 0.37, "net_spin_moment_mu_B": 2}, {"eV_higher": 0.43, "net_spin_moment_mu_B": 0, "new_bonds_angstrom": {"Si46–Si76": 2.62, "C61–C66": 1.61, "C61–C72": 1.56, "C61–C101": 1.56}, "broken_bonds_angstrom": {"Si46–C61": 3.46, "C61–Si76": 3.41, "C61–Si77": 3.43}}, {"eV_higher": 0.67, "net_spin_moment_mu_B": 4}, {"eV_higher": 1.4, "net_spin_moment_mu_B": 0}]}}, {"charge": "−1", "formation_energy_eV": {"HSE06": 9.48, "HISS": 9.98, "r²SCAN": 8.55}, "in_HSE06": {"net_spin_moment_mu_B": 3, "atoms": [{"atom": "C66", "bonds_angstrom": {"Si79": 1.83, "Si51": 1.83, "Si83": 1.837}, "bond_angles_degrees": [113.4, 113.5, 114.7], "iao_charge": -0.92, "iao_charge_in_the_clean_stack": -1.06}, {"atom": "C72", "bonds_angstrom": {"Si80": 1.826, "Si57": 1.83, "Si87": 1.831}, "bond_angles_degrees": [113.8, 114.0, 114.6], "iao_charge": -0.91, "iao_charge_in_the_clean_stack": -1.06}, {"atom": "C61", "bonds_angstrom": {"Si76": 1.831, "Si46": 1.834, "Si77": 1.837}, "bond_angles_degrees": [113.6, 113.8, 114.2], "iao_charge": -0.92, "iao_charge_in_the_clean_stack": -1.05}, {"atom": "C101", "bonds_angstrom": {"Si111": 1.834, "Si106": 1.835, "Si117": 1.836}, "bond_angles_degrees": [113.4, 114.0, 114.5], "iao_charge": -0.92, "iao_charge_in_the_clean_stack": -1.06}], "distances_across_the_defect_angstrom": {"C72–C101": 3.31, "C66–C101": 3.32, "C61–C101": 3.33, "C66–C61": 3.33, "C66–C72": 3.36, "C72–C61": 3.36}, "largest_move_of_a_host_atom_angstrom": {"within 5 Å": 0.16, "beyond": 0.02}, "hirshfeld_spins": {"C66": 0.49, "C72": 0.49, "C101": 0.48, "C61": 0.48}, "hyperfine_couplings_MHz": [{"atom": "C101", "isotope": "C-13", "isotropic": 48.8, "principal_values": [31.4, 31.4, 83.5]}, {"atom": "C66", "isotope": "C-13", "isotropic": 47.3, "principal_values": [29.5, 29.7, 82.8]}, {"atom": "C72", "isotope": "C-13", "isotropic": 46.3, "principal_values": [28.5, 28.6, 81.9]}, {"atom": "C61", "isotope": "C-13", "isotropic": 46.6, "principal_values": [28.9, 29.0, 81.7]}], "localised_orbitals": [{"eV": 0.34, "spin": "up", "filling": 1.0, "share_on_the_near_atoms": 0.65, "largest_shares": {"C66": 0.22, "C72": 0.21, "C61": 0.09}}, {"eV": 0.5, "spin": "up", "filling": 1.0, "share_on_the_near_atoms": 0.62, "largest_shares": {"C101": 0.37, "C61": 0.07}}, {"eV": 0.58, "spin": "up", "filling": 1.0, "share_on_the_near_atoms": 0.57, "largest_shares": {"C61": 0.2, "C72": 0.13, "C66": 0.13, "C69": 0.04}}, {"eV": 0.83, "spin": "down", "filling": 1.0, "share_on_the_near_atoms": 0.69, "largest_shares": {"C101": 0.15, "C61": 0.14, "C66": 0.13, "C72": 0.13}}, {"eV": 2.71, "spin": "down", "filling": 0.0, "share_on_the_near_atoms": 0.76, "largest_shares": {"C72": 0.26, "C66": 0.23, "C61": 0.08}}, {"eV": 2.81, "spin": "down", "filling": 0.0, "share_on_the_near_atoms": 0.74, "largest_shares": {"C101": 0.28, "C61": 0.25}}, {"eV": 2.85, "spin": "down", "filling": 0.0, "share_on_the_near_atoms": 0.74, "largest_shares": {"C66": 0.17, "C72": 0.16, "C101": 0.13, "C61": 0.11}}], "included_correction_for_periodic_images_eV": 0.09, "near_atoms_angstrom": {"C101": [0.01, 0.0, 2.03], "C66": [-0.47, -1.87, -0.66], "C61": [-1.4, 1.33, -0.68], "C72": [1.87, 0.53, -0.65], "Si106": [-1.28, 1.24, 2.47], "Si111": [-0.42, -1.73, 2.48], "Si57": [1.71, 0.49, -2.47], "Si51": [-0.43, -1.72, -2.48], "Si80": [2.13, 2.21, 0.03], "Si46": [-1.29, 1.22, -2.5], "Si77": [-0.86, 2.94, 0.01], "Si83": [0.85, -2.95, 0.01], "Si87": [2.98, -0.75, 0.03], "Si79": [-2.14, -2.21, 0.0], "Si76": [-2.99, 0.73, 0.0], "Si117": [1.71, 0.48, 2.53], "C39": [1.3, -1.24, -3.03]}}, "change of HSE06's formation energy in a cell of twice the area, eV": -0.04, "higher_forms_without_the_electronic_search": {"HSE06": [{"eV_higher": 0.2, "net_spin_moment_mu_B": 1}], "r²SCAN": [{"eV_higher": 0.18, "net_spin_moment_mu_B": 1}, {"eV_higher": 0.96, "net_spin_moment_mu_B": 1, "new_bonds_angstrom": {"Si57–Si80": 2.5, "C61–C72": 1.59, "C66–C72": 1.57, "C72–C101": 1.58}, "broken_bonds_angstrom": {"Si57–C72": 3.48, "C72–Si80": 3.29, "C72–Si87": 3.44}}, {"eV_higher": 1.37, "net_spin_moment_mu_B": 3, "new_bonds_angstrom": {"C61–C66": 1.58, "C61–C72": 1.58, "C61–C101": 1.58}, "broken_bonds_angstrom": {"Si46–C61": 3.43, "C61–Si76": 3.43, "C61–Si77": 3.43}}, {"eV_higher": 1.4, "net_spin_moment_mu_B": 3, "new_bonds_angstrom": {"C61–C66": 1.58, "C66–C72": 1.58, "C66–C101": 1.58}, "broken_bonds_angstrom": {"Si51–C66": 3.4, "C66–Si79": 3.42, "C66–Si83": 3.41}}]}}, {"charge": "−2", "formation_energy_eV": {"HSE06": 11.93, "HISS": 12.85, "r²SCAN": 10.61}, "in_HSE06": {"net_spin_moment_mu_B": 2, "atoms": [{"atom": "C66", "bonds_angstrom": {"Si79": 1.781, "Si51": 1.797, "Si83": 1.802}, "bond_angles_degrees": [111.0, 112.4, 114.2], "iao_charge": -1.14, "iao_charge_in_the_clean_stack": -1.06}, {"atom": "C72", "bonds_angstrom": {"Si80": 1.778, "Si57": 1.794, "Si87": 1.796}, "bond_angles_degrees": [111.4, 112.9, 114.1], "iao_charge": -1.14, "iao_charge_in_the_clean_stack": -1.06}, {"atom": "C61", "bonds_angstrom": {"Si76": 1.829, "Si46": 1.834, "Si77": 1.836}, "bond_angles_degrees": [114.1, 114.7, 115.4], "iao_charge": -0.87, "iao_charge_in_the_clean_stack": -1.05}, {"atom": "C101", "bonds_angstrom": {"Si106": 1.831, "Si111": 1.832, "Si117": 1.833}, "bond_angles_degrees": [114.8, 115.2, 115.5], "iao_charge": -0.87, "iao_charge_in_the_clean_stack": -1.06}], "distances_across_the_defect_angstrom": {"C72–C101": 3.29, "C66–C101": 3.3, "C66–C72": 3.31, "C66–C61": 3.32, "C72–C61": 3.35, "C61–C101": 3.38}, "largest_move_of_a_host_atom_angstrom": {"within 5 Å": 0.19, "beyond": 0.04}, "hirshfeld_spins": {"C61": 0.54, "C101": 0.53, "C66": 0.12, "C72": 0.11}, "hyperfine_couplings_MHz": [{"atom": "C101", "isotope": "C-13", "isotropic": 68.2, "principal_values": [38.4, 39.3, 126.8]}, {"atom": "C61", "isotope": "C-13", "isotropic": 66.1, "principal_values": [36.2, 36.7, 125.3]}, {"atom": "C66", "isotope": "C-13", "isotropic": 24.3, "principal_values": [17.6, 18.2, 37.0]}, {"atom": "C72", "isotope": "C-13", "isotropic": 21.9, "principal_values": [15.8, 16.3, 33.7]}], "localised_orbitals": [{"eV": 1.04, "spin": "down", "filling": 1.0, "share_on_the_near_atoms": 0.66, "largest_shares": {"C66": 0.18, "C72": 0.18, "C101": 0.09, "C61": 0.08}}, {"eV": 1.5, "spin": "up", "filling": 1.0, "share_on_the_near_atoms": 0.71, "largest_shares": {"C66": 0.24, "C72": 0.21, "C101": 0.07, "C61": 0.06}}, {"eV": 1.83, "spin": "up", "filling": 1.0, "share_on_the_near_atoms": 0.73, "largest_shares": {"C72": 0.3, "C66": 0.27}}, {"eV": 2.22, "spin": "down", "filling": 1.0, "share_on_the_near_atoms": 0.75, "largest_shares": {"C72": 0.29, "C66": 0.28}}, {"eV": 3.12, "spin": "down", "filling": 0.0, "share_on_the_near_atoms": 0.74, "largest_shares": {"C101": 0.24, "C61": 0.15, "C66": 0.1, "C72": 0.09}}, {"eV": 3.35, "spin": "down", "filling": 0.0, "share_on_the_near_atoms": 0.73, "largest_shares": {"C61": 0.33, "C101": 0.22}}], "included_correction_for_periodic_images_eV": 0.35, "near_atoms_angstrom": {"C66": [-0.48, -1.83, -0.63], "C72": [1.82, 0.54, -0.62], "C101": [0.0, 0.0, 2.07], "C61": [-1.42, 1.35, -0.68], "Si57": [1.71, 0.49, -2.41], "Si51": [-0.43, -1.73, -2.42], "Si83": [0.81, -2.92, -0.01], "Si87": [2.95, -0.71, 0.0], "Si111": [-0.43, -1.73, 2.46], "Si80": [2.13, 2.18, 0.01], "Si106": [-1.28, 1.24, 2.47], "Si79": [-2.11, -2.22, -0.02], "Si46": [-1.28, 1.21, -2.51], "Si77": [-0.85, 2.95, 0.01], "Si117": [1.72, 0.49, 2.51], "Si76": [-3.0, 0.72, 0.0], "C39": [1.29, -1.24, -3.01]}}, "change of HSE06's formation energy in a cell of twice the area, eV": 0.01, "higher_forms_without_the_electronic_search": {"r²SCAN": [{"eV_higher": 0.52, "net_spin_moment_mu_B": 0}, {"eV_higher": 1.77, "net_spin_moment_mu_B": 0, "new_bonds_angstrom": {"Si57–Si80": 2.44, "C61–C72": 1.63, "C66–C72": 1.63, "C72–C101": 1.63, "Si80–Si87": 2.55}, "broken_bonds_angstrom": {"Si57–C72": 3.3, "C72–Si80": 3.01, "C72–Si87": 3.3}}]}}, {"charge": "−3", "formation_energy_eV": {"HSE06": 14.74, "HISS": 16.1, "r²SCAN": 13.05}, "in_HSE06": {"net_spin_moment_mu_B": 1, "atoms": [{"atom": "C66", "bonds_angstrom": {"Si51": 1.773, "Si79": 1.776, "Si83": 1.792}, "bond_angles_degrees": [112.1, 113.5, 113.6], "iao_charge": -1.17, "iao_charge_in_the_clean_stack": -1.06}, {"atom": "C72", "bonds_angstrom": {"Si57": 1.769, "Si80": 1.772, "Si87": 1.786}, "bond_angles_degrees": [112.6, 113.5, 114.2], "iao_charge": -1.18, "iao_charge_in_the_clean_stack": -1.06}, {"atom": "C61", "bonds_angstrom": {"Si76": 1.828, "Si46": 1.829, "Si77": 1.835}, "bond_angles_degrees": [115.0, 115.1, 115.6], "iao_charge": -0.84, "iao_charge_in_the_clean_stack": -1.05}, {"atom": "C101", "bonds_angstrom": {"Si106": 1.772, "Si117": 1.783, "Si111": 1.785}, "bond_angles_degrees": [113.0, 114.2, 114.5], "iao_charge": -1.18, "iao_charge_in_the_clean_stack": -1.06}], "distances_across_the_defect_angstrom": {"C72–C101": 3.3, "C66–C101": 3.31, "C66–C72": 3.33, "C66–C61": 3.34, "C61–C101": 3.35, "C72–C61": 3.37}, "largest_move_of_a_host_atom_angstrom": {"within 5 Å": 0.2, "beyond": 0.05}, "hirshfeld_spins": {"C61": 0.55}, "hyperfine_couplings_MHz": [{"atom": "C61", "isotope": "C-13", "isotropic": 131.6, "principal_values": [70.1, 70.1, 254.7]}, {"atom": "Si46", "isotope": "Si-29", "isotropic": 32.1, "principal_values": [30.8, 31.6, 34.0]}, {"atom": "Si76", "isotope": "Si-29", "isotropic": 31.7, "principal_values": [30.5, 31.1, 33.6]}, {"atom": "Si77", "isotope": "Si-29", "isotropic": 31.6, "principal_values": [30.4, 30.9, 33.4]}], "localised_orbitals": [{"eV": 2.4, "spin": "up", "filling": 1.0, "share_on_the_near_atoms": 0.75, "largest_shares": {"C66": 0.3, "C72": 0.21, "C101": 0.08}}, {"eV": 2.51, "spin": "up", "filling": 1.0, "share_on_the_near_atoms": 0.74, "largest_shares": {"C101": 0.3, "C72": 0.19, "C66": 0.09}}, {"eV": 2.51, "spin": "down", "filling": 1.0, "share_on_the_near_atoms": 0.75, "largest_shares": {"C66": 0.27, "C72": 0.25, "C101": 0.07}}, {"eV": 2.61, "spin": "down", "filling": 1.0, "share_on_the_near_atoms": 0.74, "largest_shares": {"C101": 0.32, "C72": 0.15, "C66": 0.12}}, {"eV": 3.68, "spin": "down", "filling": 0.0, "share_on_the_near_atoms": 0.73, "largest_shares": {"C61": 0.49}}], "included_correction_for_periodic_images_eV": 0.76, "near_atoms_angstrom": {"C66": [-0.48, -1.85, -0.66], "C72": [1.84, 0.54, -0.65], "C101": [-0.01, 0.02, 2.03], "C61": [-1.43, 1.36, -0.69], "Si111": [-0.42, -1.67, 2.46], "Si57": [1.72, 0.49, -2.41], "Si51": [-0.43, -1.74, -2.43], "Si83": [0.81, -2.91, -0.01], "Si106": [-1.24, 1.21, 2.48], "Si87": [2.95, -0.7, 0.0], "Si80": [2.13, 2.16, 0.01], "Si117": [1.65, 0.47, 2.5], "Si79": [-2.09, -2.21, -0.02], "Si46": [-1.28, 1.2, -2.51], "Si77": [-0.85, 2.94, 0.02], "Si76": [-3.0, 0.72, 0.01], "C39": [1.3, -1.25, -3.03]}}, "change of HSE06's formation energy in a cell of twice the area, eV": 0.09}, {"charge": "−4", "formation_energy_eV": {"HSE06": 18.02, "HISS": 19.85, "r²SCAN": 15.95}, "in_HSE06": {"net_spin_moment_mu_B": 0, "atoms": [{"atom": "C66", "bonds_angstrom": {"Si51": 1.768, "Si79": 1.771, "Si83": 1.776}, "bond_angles_degrees": [112.9, 113.1, 114.8], "iao_charge": -1.18, "iao_charge_in_the_clean_stack": -1.06}, {"atom": "C72", "bonds_angstrom": {"Si57": 1.764, "Si80": 1.768, "Si87": 1.773}, "bond_angles_degrees": [113.5, 113.6, 114.7], "iao_charge": -1.18, "iao_charge_in_the_clean_stack": -1.06}, {"atom": "C61", "bonds_angstrom": {"Si46": 1.771, "Si76": 1.773, "Si77": 1.778}, "bond_angles_degrees": [113.2, 113.9, 113.9], "iao_charge": -1.18, "iao_charge_in_the_clean_stack": -1.05}, {"atom": "C101", "bonds_angstrom": {"Si117": 1.77, "Si111": 1.773, "Si106": 1.773}, "bond_angles_degrees": [114.1, 114.9, 115.2], "iao_charge": -1.19, "iao_charge_in_the_clean_stack": -1.06}], "distances_across_the_defect_angstrom": {"C72–C101": 3.32, "C66–C101": 3.33, "C66–C61": 3.33, "C66–C72": 3.34, "C61–C101": 3.34, "C72–C61": 3.36}, "largest_move_of_a_host_atom_angstrom": {"within 5 Å": 0.16, "beyond": 0.07}, "localised_orbitals": [{"eV": 1.57, "spin": "both", "filling": 1.0, "share_on_the_near_atoms": 0.63, "largest_shares": {"C101": 0.14, "C61": 0.12, "C66": 0.12, "C72": 0.12}}, {"eV": 2.89, "spin": "both", "filling": 1.0, "share_on_the_near_atoms": 0.76, "largest_shares": {"C66": 0.24, "C72": 0.24, "C61": 0.09}}, {"eV": 2.95, "spin": "both", "filling": 1.0, "share_on_the_near_atoms": 0.74, "largest_shares": {"C101": 0.38, "C61": 0.14}}, {"eV": 3.04, "spin": "both", "filling": 1.0, "share_on_the_near_atoms": 0.73, "largest_shares": {"C61": 0.22, "C66": 0.19, "C72": 0.15}}], "included_correction_for_periodic_images_eV": 1.37, "near_atoms_angstrom": {"C66": [-0.47, -1.87, -0.65], "C72": [1.86, 0.52, -0.64], "C61": [-1.4, 1.33, -0.67], "C101": [0.01, 0.0, 2.06], "Si57": [1.71, 0.49, -2.4], "Si111": [-0.41, -1.67, 2.45], "Si106": [-1.24, 1.2, 2.45], "Si51": [-0.43, -1.73, -2.41], "Si46": [-1.29, 1.21, -2.43], "Si80": [2.11, 2.15, 0.01], "Si77": [-0.89, 2.9, -0.01], "Si79": [-2.09, -2.2, -0.02], "Si117": [1.66, 0.46, 2.5], "Si83": [0.81, -2.93, -0.01], "Si87": [2.96, -0.71, 0.0], "Si76": [-2.95, 0.75, -0.03], "C39": [1.3, -1.25, -3.02]}}, "change of HSE06's formation energy in a cell of twice the area, eV": 0.1}], "to_add_to_HSE06's_formation_energies_eV": {"with Si from 4H-SiC that is in equilibrium with the element C": -0.55}, "charges_tried_and_not_held": {"r²SCAN": {"+4": "a hole lay in the stack's own filled states, wholly or in part"}}, "agreement_of_the_functionals": {"formation_energies_of_one_sign": "7 of 7"}, "run_times": ["r²SCAN relaxation in our DFT code, 29 runs (279 to 280 atoms): 35 to 615 s each on 16 vCPUs (AMD EPYC, AMD EPYC 9755, Intel Xeon, Intel Xeon 6975P-C).", "search of the defect's forms with the learned potential PET-MAD, 2 runs (279 atoms): 554 to 639 s each on 16 vCPUs (AMD EPYC).", "r²SCAN single point with a search for lower states in our DFT code, 8 runs (279 to 280 atoms): 109 to 311 s each on 16 vCPUs (AMD EPYC).", "r²SCAN rough single points on the proposed forms in our DFT code, 4 runs (279 atoms): 21 to 176 s each on 16 vCPUs (AMD EPYC, Intel Xeon).", "relaxations with a learned potential, and not DFT, 14 runs (279 atoms): 3 to 12 s each on one shared H100.", "r²SCAN relaxation in our DFT code, 5 runs (279 atoms): 10 to 19 s each on one H100.", "HSE06 relaxation in our DFT code (280 atoms): 266 s on 16 vCPUs (AMD EPYC).", "HSE06 single point with a search for lower states in our DFT code (280 atoms): 32 s on one H200.", "HSE06 relaxation in our DFT code, 17 runs (279 to 560 atoms): 15 to 59 s each on one H100.", "HSE06 single point with a search for lower states in our DFT code, 19 runs (279 atoms): 29 to 225 s each on one H100.", "HISS single point with a search for lower states in our DFT code, 7 runs (279 atoms): 43 to 120 s each on one H100.", "HISS single point with a search for lower states in our DFT code (280 atoms): 51 s on one H200.", "TASK single point with a search for lower states in our DFT code, 7 runs (279 atoms): 13 to 25 s each on one H100.", "TASK single point with a search for lower states in our DFT code (280 atoms): 117 s on 16 vCPUs (AMD EPYC)."]}